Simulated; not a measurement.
{"formula": "TaNb2AlB8", "space_group": "P6/mmm", "property": "plasma frequency and Fermi velocity", "method": {"name": "r²SCAN", "program": "The DFT code and BoltzTraP2 26.3.1", "known_error": "In our tests on 28 metals, its plasma frequencies missed the measured ones by 13% in the median and were mostly too high, most of all in the magnets Fe and FeSn, at 1.7 and 2.6 times the measured."}, "notes": ["BoltzTraP2 interpolated the bands from 364 irreducible k-points. The sums over the Fermi surface are at 300 K, without spin–orbit coupling. The plasma frequency is Drude's, unscreened. All electrons are taken to have one mean free path λ, which isn't calculated. Correlations that make electrons heavier are left out."], "values": {"plasma_frequency_eV": 5.75, "rms_fermi_velocity_1e5_m_per_s": 6.84, "resistivity_times_mean_free_path_1e-16_ohm_m2": 10.9, "lowest_plasma_frequency_eV": 4.63, "highest_plasma_frequency_eV": 6.24, "resistivity_times_mean_free_path_along_best_axis_1e-16_ohm_m2": 9.18, "resistivity_times_mean_free_path_along_worst_axis_1e-16_ohm_m2": 17.3}, "structure": {"cell": {"a": 3.052, "c": 13.481}, "sites": [["Ta", "1a", 0, 0, 0], ["Nb", "2e", 0, 0, 0.2451], ["Al", "1b", 0, 0, 0.5], ["B", "4h", "1/3", "2/3", 0.1234], ["B", "4h", "1/3", "2/3", 0.3802]], "relaxed_in": "r²SCAN", "starting_structure": "a calculated one, made by putting other elements into a structure from the Materials Project or the Crystallography Open Database and relaxing it with the learned potential PET-OMat"}, "ground_state": {"method": "r²SCAN", "program": "dft", "energy_above_hull_meV_per_atom": 55, "magnetic_order": "none"}, "notes_on_the_results": {"notes": ["The plasma frequency is 6.24 eV in the ab plane and 4.63 along c, with a root mean square of 5.75. On their own k-mesh, these sums have 0.25 states per eV and atom at the Fermi level.", "The resistivity times λ is 9.18 × 10⁻¹⁶ Ω m² in the ab plane and 17.3 along c, with a harmonic mean of 10.9."]}, "run_times": {"this_property": ["r²SCAN single point with band energies (12 atoms, 507 k-points, bands at 81 k-points): 15 s on 4 vCPUs (AMD EPYC).", "r²SCAN single point with band energies, 4 runs (12 atoms, 507 k-points): from 6 s (bands at 144 k-points) to 10 s (bands at 320 k-points) on 16 vCPUs (AMD EPYC), summing to 33 s.", "BoltzTraP2, band interpolation and Boltzmann transport, 3 runs (12 atoms, 6 bands): from 10 s (144 irreducible k-points) to 14 s (81 irreducible k-points) on 4 vCPUs (AMD EPYC), summing to 34 s.", "Together these used 12 vCPU-minutes."]}}